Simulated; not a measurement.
{"formula": "BaMg2Sb2", "space_group": "P-3m1", "property": "point defect", "of": {"defect": "Ni on Mg's site"}, "method": {"name": "HSE06 supercell at one k-point, with the atoms held where r²SCAN+rVV10 left them after a search in PBEsol, and corrected for its size", "program": "VASP 6.6.1, with our DFT code for the band gap and the permittivities, and pydefect 0.10.1 for the correction", "known_error": "Twelve levels of V to Ni in five semiconductors, none an oxide or halide, lay 0.2 eV too near the valence band on average and up to 0.75."}, "notes": ["Charges from +4 to −2 were calculated, in a supercell of 50 atoms whose images lie 11.6 Å apart. There, at one mean-value k-point, away from Γ, VASP relaxed 34 defect structures with PBEsol, and then, with r²SCAN+rVV10, the best at each charge that the defect held. A relaxation stops, often at its first step in the second functional, once it is predicted to gain under 4 meV more in the first or 8 meV in the second, and that gain is counted. One that runs out of steps may have up to 50 meV left. The size correction (after Kumagai and Oba) uses a static permittivity of 13.7 to 15.5 by axis.", "Where Ni has a partly filled d or f shell, its levels are less sure, since its structures and spins come from semilocal functionals, and a hybrid too can misplace such a shell.", "An electron that might trap itself beside it wasn't sought. Only the nearest neighbours are listed, so longer bonds may be left out.", "The remaining notes are on the crystal's structure and ground state.", "Without spin–orbit coupling, a narrow gap in r²SCAN+rVV10 of a compound of Sb, Te, Hg or Tl can be too wide as well as too narrow.", "With spin–orbit coupling a gap in r²SCAN+rVV10 is usually too narrow, so it needn't be nearer the real one than the gap without."], "caution": "The crystal's structure or ground state is in some doubt; see the notes after the results.", "structure": {"cell": {"a": 4.773, "c": 8.145}, "sites": [["Ba", "1a", 0, 0, 0], ["Mg", "2d", "1/3", "2/3", 0.3764], ["Sb", "2d", "1/3", "2/3", 0.7316]], "relaxed_in": "r²SCAN+rVV10", "starting_structure": "a measured one from the Crystallography Open Database"}, "values": {"host_band_gap_eV": 1.36, "stable_charges": [0, -1], "transition_levels": [{"charges": "0/-1", "above_valence_band_eV": 0.6, "below_conduction_band_eV": 0.76}]}, "ground_state": {"method": "r²SCAN+rVV10", "program": "our DFT code", "energy_above_hull_meV_per_atom": 0, "magnetic_order": "none"}, "notes_on_the_results": {"notes": ["VASP then ran HSE06 on five of the defect's structures and on the perfect cell, with the atoms held. Those are the states that were stable in r²SCAN or might become so, with any other spin that lay lowest in PBEsol but that neither of the two could hold, and the hybrid hasn't tested any other charge. The valence-band top is the perfect cell's highest level, moved by r²SCAN's step from its k-point to the true top, and the gap of 1.4 eV is HSE06's by our DFT code. These values leave out spin–orbit coupling, which narrows the ground state's gap by 0.21 eV.", "As the Fermi level rises through the gap, the defect's charge goes from 0 to −1. (0/−1) lies 0.60 eV above the valence-band top and 0.76 eV below the conduction-band bottom. No positive state was found to be stable in the gap (though the crossing (+1/0) lies only 0.20 eV inside the valence band).", "Counting from the valence-band top, the study from r²SCAN+rVV10's energies, in the same gap, has (+1/0) at 0.05 eV; (0/−1) at 0.81 eV.", "At a charge of 0, with two unpaired electrons and 87% of the atoms' spin on one Ni, it has 4 Sb at 2.70 to 2.76 Å and 3 Mg at 3.31 Å, where Mg had 4 Sb at 2.89 Å and 3 Mg at 3.41 Å. At a charge of −1, with one unpaired electron and 99% of the atoms' spin on one Ni, it has 4 Sb at 2.75 to 2.80 Å and 3 Mg at 3.23 to 3.29 Å, where Mg had 4 Sb at 2.89 Å and 3 Mg at 3.41 Å.", "The remaining notes are on the crystal's structure and ground state.", "Learned potentials relaxed some other structures of this formula and put them higher, and DFT didn't calculate them, so one may still be lower."]}, "run_times": {"this_property": ["Our DFT code, r²SCAN single point, 2 runs (5 atoms): 6 s (75 k-points) and 9 s (288 k-points) on 4 vCPUs.", "Our DFT code, r²SCAN single point with band energies, 3 runs (5 atoms, 75 k-points): from 7 s (bands at 18 k-points) to 12 s (bands at 68 k-points) on 4 vCPUs (AMD EPYC), summing to 30 s.", "Our DFT code, HSE06 single point with band energies (5 atoms, 144 k-points, bands at 2 k-points): 50 s on 16 vCPUs (AMD EPYC).", "Our DFT code, r²SCAN single point with band energies (5 atoms, 144 k-points, bands at 4 k-points): 7 s on 4 vCPUs (AMD EPYC).", "Our DFT code, r²SCAN DFPT Γ-point phonons, permittivity and Born charges with their ground state (5 atoms, 144 k-points, 405-point k-mesh for the density and further k-points of its own for the field's response): 33 s on 16 vCPUs (AMD EPYC).", "pydefect, finite-size charge corrections, 41 runs: 2 to 3 s each on 4 vCPUs, summing to 1.8 min.", "Its runs, timed or not, include those on the perfect crystal, and the semilocal search for the defect's structures."]}}